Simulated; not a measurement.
{"formula": "Sm2ReO5", "space_group": "P4/n", "property": "band gap under pressure", "method": {"name": "r²SCAN, from cells of slightly less and more volume with the shape and atoms relaxed, at 0 K", "program": "our DFT code", "known_error": "In our tests of r²SCAN on nine mostly stiff crystals without moments, the gap's dE/d ln V was on average 1.0 eV from the measured one and its dE/dP 7 meV per GPa, though a soft crystal's error per GPa can be many times that; none of those tests used our PAW files with 4f in the core."}, "notes": ["With 4f held in the core, the band edges are those of the other electrons, and the real crystal may have a 4f level between them.", "The slopes leave out spin–orbit coupling, which can change them.", "The remaining notes are on the crystal's structure and ground state.", "Sm is calculated as trivalent, with its 4f electrons held in the core, so their moment and levels are left out. Its PAW file is pslibrary's, regenerated with an added f projector that was set by agreement with VASP.", "Sm's empty 4f level may really lie below the conduction band, and narrow the gap.", "The gap in r²SCAN is typically 20 to 30% too narrow, by our tests.", "With spin–orbit coupling a gap in r²SCAN is usually too narrow, so it needn't be nearer the real one than the gap without.", "The ground state's values with spin–orbit coupling are our DFT code's without it, plus the changes that VASP finds in r²SCAN, since our DFT code can't add it with our PAW files that hold 4f electrons in the core."], "caution": "Some of these results are doubtful; see the notes after them.", "values": {"gap_slope_with_pressure_meV_per_GPa": -1.4, "gap_slope_with_log_volume_eV": 0.2, "least_direct_gap_slope_with_log_volume_eV": 0.2, "hydrostatic_bulk_modulus_GPa": 144}, "structure": {"origin_choice": 2, "cell": {"a": 8.633, "c": 5.76}, "sites": [["Sm", "8g", 0.0996, 0.6078, 0.2495], ["Re", "2c", 0.25, 0.25, 0.1537], ["Re", "2c", 0.25, 0.25, 0.5411], ["O", "2a", 0.25, 0.75, 0], ["O", "2b", 0.25, 0.75, 0.5], ["O", "8g", 0.0504, 0.3411, 0.1005], ["O", "8g", 0.0507, 0.1605, 0.6029]], "relaxed_in": "r²SCAN", "starting_structure": "a calculated one from the Materials Project"}, "ground_state": {"method": "r²SCAN", "program": "our DFT code", "energy_above_hull_meV_per_atom": 0, "band_gap_eV": 1.13, "band_gap_with_spin_orbit_eV": 1.0, "magnetic_order_without_4f_moments": "none"}, "notes_on_the_results": {"notes": ["With 2% less and more volume (steps of 0.02 in ln V), and the shape and atoms relaxed, the pressure changes by +3.00 and −2.74 GPa, which is a bulk modulus of 144 GPa. Each 1% of volume changes a by 0.25% and c by 0.50%.", "The r²SCAN gap changes by −3 meV when squeezed and by +5 meV when stretched, so dE/d ln V is 0.20 eV and dE/dP is −1.4 meV per GPa.", "The gap stays direct, so the least direct gap has nearly the same slope.", "A slope of under 1 eV in the volume is within the method's error, so even its sign is unsure.", "The remaining notes are on the crystal's structure and ground state.", "The ground state's band edges weren't searched for again with spin–orbit coupling, so its gap with that may be too wide."]}, "run_times": {"this_property": ["Our DFT code, r²SCAN relaxation in a fixed cell, 5 runs (32 atoms, 90 k-points): from 21 s (4 steps) to 34 s (6 steps) on 16 vCPUs (AMD EPYC), summing to 2.2 min.", "Our DFT code, r²SCAN single point with band energies, 3 runs (32 atoms, 24 k-points, bands at 36 k-points): 14 to 16 s each on 16 vCPUs (AMD EPYC), summing to 45 s.", "Together these used 48 vCPU-minutes."]}}